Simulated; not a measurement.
{"formula": "AgCuAs2Se4", "space_group": "Fmm2", "property": "band gap", "method": {"name": "HSE06, without phonons or spin–orbit coupling", "program": "dft", "known_error": "In our tests HSE06 closed several narrow gaps, of up to 0.3 eV, and an optical one of 0.75 eV. A zero can also be false where the real crystal has a lower symmetry."}, "notes": ["The calculation keeps the crystal's symmetry, so it could miss a gap that needs orbitals or charges to order, or atoms to pair.", "The remaining notes are on the crystal's structure and ground state.", "r²SCAN+rVV10 puts Cu's and Ag's filled d levels too high, so such a compound's gap is typically 0.6 to 1.1 eV too narrow, and can close."], "caution": "The crystal's structure or ground state is in some doubt; see the notes after the results.", "structure": {"cell": {"a": 7.817, "b": 10.579, "c": 7.977}, "sites": [["Ag", "4a", 0, 0, 0], ["Cu", "4a", 0, 0, 0.5183], ["As", "8b", 0.25, 0.25, 0.2434], ["Se", "8c", 0, 0.2274, 0.4441], ["Se", "8d", 0.2361, 0, 0.7164]], "relaxed_in": "r²SCAN+rVV10", "starting_structure": "a calculated one from the Alexandria database"}, "values": {"band_gap_eV": 0.0}, "ground_state": {"method": "r²SCAN+rVV10", "program": "dft", "energy_above_hull_meV_per_atom": 105, "band_gap_eV": 0.0, "magnetic_order": "none"}, "notes_on_the_results": {"notes": ["The valence and conduction bands overlap, by at least 0.41 eV.", "The remaining notes are on the crystal's structure and ground state.", "The crystal's relaxation moved far from the starting structure."]}, "run_times": {"this_property": ["HSE06 single point with band energies (8 atoms, 5×5×5 k-mesh, bands at 13 k-points): 54 s on 16 vCPUs (AMD EPYC).", "HSE06 single point (8 atoms, 5×5×5 k-mesh): 27 s on 16 vCPUs (AMD EPYC).", "Together these used 22 vCPU-minutes."]}}